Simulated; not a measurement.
{"material": "amorphous SiO₂/largely crystalline HfO₂ with an oxide layer of 75% Th and 25% Ge", "family": "dipole layers between amorphous silica and largely crystalline hafnia", "design": {"dopant": "Ge", "codopant": "Th", "share": 75}, "added_cations_1e14_per_cm2": {"Ge": 1.81, "Th": 5.44}, "method": "Learned potentials made this structure. NEP89 quenched the two films, and PET-MAD relaxed them, and then, with every mass set to 25 u, melted the middle of the stack at 5000 K, held it at 3200 K for 4.5 ps, cooled it to 1400 K in 9 ps and then to 100 K, and relaxed it. r²SCAN at 500 eV (PAW, Γ point, dipole correction) then relaxed it for up to 12 steps, towards 0.12 eV/Å. Atoms tagged 0 stayed where the potentials put them, and those tagged 2 moved as one body. The undoped stacks' and crystalline oxides' values were calculated beforehand in the DFT code, with the same PAW files. A threshold shift is the vacuum step of a blank, which is the same stack with a layer of HfO₂, less this stack's.", "check_against_measurements": "This method missed its check: for six elements, differences between mean shifts were 0.32 V off, where 0.25 was allowed and predicting no change gives 0.44. That supports a large change's direction, and not its size. The other quantities are unchecked. No measured shift was compared for Ge. No measured shift was compared for Th.", "limits": "There is no silicon channel, gate metal or fixed charge, and the layer was put at the interface by hand. The potentials have no explicit long-range electrostatics. PET-MAD's energies favour large dipoles more than r²SCAN's do, so it probably exaggerates differences between layers. The slab's free faces can set its gap. The melt's height is fixed by an assumed volume for each oxide, which the added thickness mostly repeats.", "note": "This is one small glass. Its step scatters from glass to glass by 0.6 to 1.2 V, depending on the layer, so only the mean of many is a prediction. A state's shares are as the DFT code divides it among the atoms, and another division would give other shares.", "zero_of_the_shifts": "The blank only adds HfO₂ to HfO₂, which should shift nothing, yet its vacuum step lies 0.26 ± 0.05 V from that of the stack with no layer, for an unknown cause. So the zero of these shifts is unsure by about that much, and those from the blank were mostly more negative than the measured ones.", "threshold_shift_of_all_cells_V": {"mean": -0.305, "standard_error": 0.062, "cells": 126, "mean_from_the_stack_with_no_layer": -0.036}, "r2SCAN": {"vacuum_step_hafnia_less_silica_eV": -0.768, "slab_gap_eV": 3.566, "highest_filled_state_shares": {"Si": 0.08, "O": 0.92, "Hf": 0.0, "Th": 0.0, "Ge": 0.0}, "lowest_empty_state_shares": {"Si": 0.0, "O": 0.45, "Hf": 0.35, "Th": 0.17, "Ge": 0.02}, "threshold_shift_V": -0.194, "largest_force_left_eV_per_angstrom": 0.083, "dopants": {"Ge": {"effective_coordination_number": 4.64, "oxygen_bond_angstrom": 1.825, "share_of_its_oxygens_on_Si": 0.0, "share_of_its_oxygens_on_Hf": 0.8}, "Th": {"effective_coordination_number": 5.53, "oxygen_bond_angstrom": 2.329, "share_of_its_oxygens_on_Si": 0.32, "share_of_its_oxygens_on_Hf": 0.68}}, "Si_O_Si_bridges": 42, "oxygens_on_one_Si": 11, "O_O_bonds": 0}, "structure_from_the_learned_potentials": {"cell_angstrom": [10.5, 10.5, 29.0], "elements": "Si O Si O O Si Si O Si O O O O Si O Si O O O O Si O Si O O Si Si Si O O O O Si O O Si O O O Si O O O Si O Si O O O O O O O Si Si O O O O O O O Si Si Si O Si O O Si O O Hf Hf Hf Hf Hf O O O Hf Hf O Hf Hf O O O O O O Hf O O O O O O Hf Hf O Hf O O O O O O Hf O O O Hf O Hf O Hf Hf O O O O O Hf O Hf O O O O O Hf Hf O Hf Hf O O O O O O O O O Th O O Th Th O O Th Ge O O Th Th O Ge O O O O O O O O", "tags": "111100101001000000000101111000010101001010100010101100110001111111110011222122222111221121121212111112121112121222121121221212121221122121112122111111111111111111111111", "positions_angstrom": [[7.13, 4.792, 8.814], [4.709, 2.243, 14.437], [1.787, 1.389, 12.869], [4.284, 6.252, 16.59], [0.617, 8.298, 5.505], [5.634, 7.336, 8.186], [5.515, 3.669, 11.158], [6.863, 6.361, 8.636], [8.226, 0.614, 11.72], [8.092, 10.269, 7.582], [0.619, 5.64, 5.641], [5.021, 8.114, 9.464], [3.835, 1.949, 5.015], [0.667, 4.243, 6.471], [4.625, 6.351, 7.36], [8.202, 0.136, 5.987], [4.425, 3.103, 7.257], [7.179, 9.641, 5.175], [0.771, 4.534, 8.07], [8.822, 2.155, 8.216], [4.677, 1.736, 8.095], [4.685, 6.454, 11.185], [8.435, 2.931, 6.849], [2.518, 5.711, 9.806], [7.051, 0.725, 15.744], [3.304, 5.592, 11.231], [4.298, 1.181, 10.927], [1.352, 7.004, 6.101], [7.817, 1.752, 5.864], [5.42, 7.312, 5.014], [9.778, 3.491, 6.149], [1.246, 10.39, 12.639], [3.579, 0.453, 5.658], [3.115, 1.489, 11.988], [2.006, 3.444, 6.038], [4.753, 8.552, 11.029], [9.753, 10.49, 5.507], [1.272, 7.04, 7.735], [3.329, 8.458, 11.872], [5.799, 8.831, 5.58], [7.106, 0.314, 12.818], [2.869, 7.014, 5.553], [4.769, 10.183, 10.804], [7.788, 0.97, 8.63], [6.238, 1.427, 8.419], [0.658, 9.84, 6.003], [8.446, 4.635, 9.743], [2.009, 0.063, 5.448], [9.27, 8.113, 8.638], [0.725, 9.852, 7.612], [7.951, 0.464, 10.137], [9.188, 3.459, 14.218], [3.978, 0.544, 7.236], [3.627, 3.347, 5.861], [0.305, 9.36, 11.817], [0.664, 9.351, 10.213], [5.976, 8.555, 7.173], [4.214, 4.76, 5.262], [7.401, 4.099, 7.372], [2.434, 5.79, 12.605], [9.296, 9.902, 12.05], [3.85, 1.785, 9.486], [9.246, 5.55, 10.789], [1.161, 5.859, 8.925], [9.729, 3.14, 12.728], [0.658, 4.525, 18.093], [0.004, 8.979, 8.775], [0.523, 7.972, 12.625], [4.566, 9.791, 5.097], [4.319, 6.324, 5.757], [0.731, 2.553, 12.517], [0.034, 6.173, 10.038], [6.991, 4.362, 22.454], [9.579, 2.609, 23.553], [4.328, 9.611, 23.546], [4.906, 8.13, 17.317], [9.581, 9.609, 23.551], [8.432, 0.862, 23.978], [5.582, 6.11, 21.97], [2.861, 6.111, 22.166], [1.745, 4.362, 22.457], [7.281, 6.133, 19.652], [6.653, 2.188, 17.882], [0.486, 2.694, 19.233], [9.578, 6.108, 23.552], [5.622, 4.365, 23.93], [9.831, 0.924, 19.55], [7.168, 5.178, 17.723], [0.372, 7.864, 23.919], [9.208, 6.16, 19.458], [6.963, 4.276, 20.339], [1.745, 7.862, 22.449], [9.722, 5.436, 15.983], [8.431, 4.362, 23.981], [1.312, 7.869, 20.296], [0.372, 4.357, 23.927], [9.388, 2.682, 17.798], [5.964, 8.376, 12.187], [1.673, 0.793, 16.153], [3.048, 0.473, 18.811], [2.048, 1.667, 14.442], [6.994, 7.857, 22.451], [5.579, 3.91, 16.091], [2.858, 2.614, 22.169], [7.052, 0.776, 20.163], [4.687, 3.898, 18.686], [7.419, 6.95, 14.146], [0.334, 2.604, 21.971], [5.873, 2.652, 19.732], [8.113, 6.108, 22.159], [6.958, 8.026, 20.362], [5.579, 2.62, 21.97], [6.995, 0.862, 22.451], [2.858, 9.613, 22.158], [0.378, 9.647, 19.798], [5.621, 0.863, 23.918], [5.829, 9.673, 19.889], [5.396, 1.766, 16.183], [8.432, 7.855, 23.978], [1.329, 4.261, 20.359], [8.107, 2.614, 22.164], [3.182, 7.866, 23.976], [2.117, 4.554, 15.666], [4.329, 2.613, 23.556], [3.93, 4.074, 11.481], [1.742, 0.862, 22.452], [1.071, 6.974, 15.184], [3.181, 0.86, 23.977], [5.538, 6.673, 18.634], [0.33, 9.613, 21.965], [5.622, 7.862, 23.922], [0.326, 8.614, 16.577], [6.311, 6.392, 12.544], [3.181, 4.365, 23.986], [4.33, 6.112, 23.555], [0.613, 6.043, 19.661], [5.581, 9.608, 21.963], [1.557, 9.751, 18.077], [9.612, 8.99, 18.342], [9.255, 8.459, 15.249], [0.337, 6.107, 21.972], [8.328, 6.55, 11.678], [0.372, 0.857, 23.925], [8.104, 9.609, 22.169], [6.37, 4.392, 12.309], [8.26, 3.791, 16.332], [1.709, 0.789, 20.288], [9.849, 4.621, 12.018], [9.648, 6.594, 13.893], [8.397, 0.451, 17.877], [1.769, 1.948, 17.925], [1.948, 9.396, 15.506], [7.034, 9.309, 14.35], [0.95, 5.488, 16.592], [10.269, 0.266, 16.358], [4.071, 9.143, 18.881], [3.829, 4.236, 14.296], [2.844, 7.812, 13.843], [5.917, 4.097, 9.645], [5.288, 5.112, 17.538], [5.086, 8.782, 15.41], [4.729, 6.23, 13.873], [1.033, 6.933, 17.691], [5.585, 2.081, 11.355], [6.495, 9.324, 17.943], [8.79, 2.116, 11.92], [4.603, 1.04, 19.862], [3.783, 0.788, 16.882]]}, "structure_after_r2SCAN": {"cell_angstrom": [10.5, 10.5, 29.0], "elements": "Si O Si O O Si Si O Si O O O O Si O Si O O O O Si O Si O O Si Si Si O O O O Si O O Si O O O Si O O O Si O Si O O O O O O O Si Si O O O O O O O Si Si Si O Si O O Si O O Hf Hf Hf Hf Hf O O O Hf Hf O Hf Hf O O O O O O Hf O O O O O O Hf Hf O Hf O O O O O O Hf O O O Hf O Hf O Hf Hf O O O O O Hf O Hf O O O O O Hf Hf O Hf Hf O O O O O O O O O Th O O Th Th O O Th Ge O O Th Th O Ge O O O O O O O O", "tags": "111100101001000000000101111000010101001010100010101100110001111111110011222122222111221121121212111112121112121222121121221212121221122121112122111111111111111111111111", "positions_angstrom": [[7.175, 4.808, 8.792], [5.058, 2.103, 14.272], [1.928, 1.454, 12.776], [4.542, 6.192, 16.509], [0.617, 8.298, 5.505], [5.634, 7.336, 8.186], [5.623, 3.668, 11.115], [6.863, 6.361, 8.636], [8.312, 0.576, 11.674], [8.092, 10.269, 7.582], [0.619, 5.64, 5.641], [5.006, 8.094, 9.448], [3.835, 1.949, 5.015], [0.667, 4.243, 6.471], [4.625, 6.351, 7.36], [8.202, 0.136, 5.987], [4.425, 3.103, 7.257], [7.179, 9.641, 5.175], [0.771, 4.534, 8.07], [8.822, 2.155, 8.216], [4.677, 1.736, 8.095], [4.829, 6.342, 11.136], [8.435, 2.931, 6.849], [2.619, 5.66, 9.748], [7.436, 0.632, 15.62], [3.423, 5.542, 11.169], [4.448, 1.187, 10.879], [1.352, 7.004, 6.101], [7.817, 1.752, 5.864], [5.42, 7.312, 5.014], [9.778, 3.491, 6.149], [1.206, 10.536, 12.593], [3.579, 0.453, 5.658], [3.302, 1.385, 11.982], [2.006, 3.444, 6.038], [4.849, 8.633, 10.978], [9.753, 10.49, 5.507], [1.272, 7.04, 7.735], [3.421, 8.52, 11.75], [5.799, 8.831, 5.58], [7.168, 0.363, 12.754], [2.869, 7.014, 5.553], [4.992, 10.223, 10.692], [7.788, 0.97, 8.63], [6.238, 1.427, 8.419], [0.658, 9.84, 6.003], [8.529, 4.643, 9.658], [2.009, 0.063, 5.448], [9.3, 8.098, 8.68], [0.725, 9.852, 7.612], [8.011, 0.409, 10.104], [9.44, 3.25, 14.121], [3.978, 0.544, 7.236], [3.627, 3.347, 5.861], [0.372, 9.406, 11.803], [0.675, 9.459, 10.193], [5.976, 8.555, 7.173], [4.214, 4.76, 5.262], [7.401, 4.099, 7.372], [2.6, 5.791, 12.549], [9.302, 9.798, 12.074], [3.872, 1.796, 9.489], [9.325, 5.544, 10.707], [1.239, 5.847, 8.907], [9.922, 3.088, 12.597], [1.004, 4.437, 17.887], [0.002, 9.011, 8.791], [0.692, 8.014, 12.526], [4.566, 9.791, 5.097], [4.319, 6.324, 5.757], [0.978, 2.679, 12.33], [0.151, 6.169, 10.046], [7.523, 4.237, 22.205], [10.111, 2.484, 23.304], [4.86, 9.486, 23.297], [5.262, 8.031, 17.149], [10.113, 9.484, 23.301], [8.964, 0.738, 23.729], [6.114, 5.985, 21.721], [3.392, 5.986, 21.916], [2.277, 4.237, 22.208], [7.712, 6.027, 19.42], [7.105, 2.163, 17.673], [0.908, 2.593, 19.057], [10.11, 5.983, 23.303], [6.154, 4.24, 23.68], [10.3, 0.79, 19.386], [7.509, 5.138, 17.473], [0.904, 7.739, 23.67], [9.645, 6.064, 19.243], [7.477, 4.144, 20.093], [2.277, 7.737, 22.2], [10.077, 5.377, 15.769], [8.962, 4.237, 23.732], [1.808, 7.753, 20.056], [0.903, 4.232, 23.678], [9.81, 2.537, 17.653], [6.024, 8.358, 12.143], [2.047, 0.742, 15.983], [3.502, 0.391, 18.586], [2.262, 1.782, 14.326], [7.526, 7.732, 22.202], [5.806, 3.843, 15.945], [3.39, 2.489, 21.92], [7.526, 0.63, 19.911], [5.094, 3.828, 18.566], [7.676, 6.948, 14.011], [0.865, 2.479, 21.722], [6.309, 2.569, 19.518], [8.644, 5.983, 21.91], [7.444, 7.921, 20.126], [6.111, 2.495, 21.721], [7.527, 0.737, 22.202], [3.39, 9.488, 21.909], [0.864, 9.53, 19.571], [6.153, 0.738, 23.669], [6.27, 9.55, 19.662], [5.78, 1.714, 16.003], [8.964, 7.73, 23.729], [1.837, 4.154, 20.112], [8.639, 2.489, 21.915], [3.713, 7.741, 23.727], [2.411, 4.499, 15.472], [4.86, 2.488, 23.306], [4.025, 4.003, 11.438], [2.274, 0.737, 22.202], [1.385, 6.97, 15.008], [3.713, 0.735, 23.728], [5.927, 6.594, 18.474], [0.862, 9.488, 21.716], [6.154, 7.737, 23.673], [0.706, 8.562, 16.379], [6.479, 6.388, 12.451], [3.713, 4.24, 23.737], [4.862, 5.987, 23.306], [1.059, 5.936, 19.45], [6.113, 9.483, 21.714], [2.007, 9.672, 17.833], [10.044, 8.905, 18.15], [9.563, 8.428, 15.126], [0.869, 5.982, 21.723], [8.425, 6.576, 11.547], [0.904, 0.732, 23.676], [8.636, 9.484, 21.92], [6.497, 4.365, 12.267], [8.666, 3.695, 16.232], [2.2, 0.656, 20.075], [9.87, 4.598, 11.953], [9.922, 6.612, 13.752], [8.818, 0.347, 17.73], [2.194, 1.875, 17.742], [2.318, 9.373, 15.269], [7.339, 9.286, 14.239], [1.285, 5.433, 16.408], [10.663, 0.204, 16.196], [4.481, 9.05, 18.702], [4.108, 4.082, 14.146], [3.244, 7.757, 13.784], [5.981, 4.092, 9.606], [5.612, 5.05, 17.38], [5.358, 8.678, 15.228], [4.975, 6.126, 13.823], [1.416, 6.864, 17.495], [5.736, 2.085, 11.276], [6.903, 9.189, 17.718], [9.036, 2.02, 11.788], [5.078, 0.933, 19.616], [4.183, 0.728, 16.661]]}, "run_times": ["melt and quench of 2 cells with the learned potential PET-MAD, 64 runs (168 atoms): 3,576 to 6,918 s each on 4 vCPUs (AMD EPYC, Intel Xeon).", "r²SCAN relaxation, 127 runs (168 atoms): 183 to 1,219 s each on 16 vCPUs (AMD EPYC, Intel Xeon).", "HSE06 single point, 4 runs (168 atoms): 518 to 1,259 s each on 16 vCPUs (AMD EPYC, Intel Xeon)."]}